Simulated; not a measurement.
{"fragment": "SiI", "formula": "SiI", "covered_by": "Si*, 18 in the cell, or 15.6 a nm²", "face": "NiSi₂(111)", "about": "Part of a network of reactions for the thermal atomic layer deposition of NiSi2 on itself. The slab was cut from the crystal at rev-vdW-DF2's lattice (a = 5.437 Å), and is 10.9 Å thick, with its lowest 50% of atoms held and Si outermost. In rev-vdW-DF2 it had the lowest surface energy of 18 endings of 9 low-index faces that aren't polar, each in its smallest cell, at chemical potentials midway between those of the film's equilibria with its two neighbouring solids. In rev-vdW-DF2's tests of this slab with Cl, CO and an adatom, a finer k-mesh than the energies' moved an energy of adsorption by up to 0.02 eV (2.5%), a wider cell (where the site was the same) by 0.009 eV (1.1%), and more held layers by 0.01 eV (1.2%), where the percentages are of those energies' mean size.", "method": "Plane-wave PAW DFT in our DFT code. rev-vdW-DF2 made the structures and vibrations, from starts that learned potentials proposed, and r²SCAN+rVV10, optB88-vdW and RPBE are single points on those structures. optB88-vdW is close kin to rev-vdW-DF2, so their agreement shows little. RPBE has no dispersion, so it binds large fragments too weakly, to the slab and to each other. A star marks what is adsorbed. Energies are electronic, with no zero-point energy unless they say so. PET-MAD ran with D3 dispersion. The slab is Ni36Si72, with its lowest 54 atoms held, in a cell of 1.15 nm² by 30 Å, with a dipole correction. Its k-mesh is 2×2 shifted for structures and 3×3 shifted for energies, which are extrapolated from a Gaussian smearing of 0.2 eV. Each energy had a search for lower electronic states. rev-vdW-DF2's also tested for a magnet, and the other methods have spin only where it found one. In a bond or a structure the slab's atoms are marked (s) and the layer's (l), and z is from the slab's highest atom under the layer alone. Atoms count as bonded within 1.22 times the sum of their covalent radii plus 0.1 Å, and hollows of different stacking aren't told apart. Wavenumbers are with the slab held still, so by the reduced mass the stretch of a bond to one of its atoms is too low, by up to about half where that atom is much the lighter. The layer is held still too, so the stretch of a heavy atom's bond to one of its light atoms can be several times too low. The layer serves as the surface. Its atoms stay near their places in the lowest arrangement found in which all touch the slab, and none of the slab's moves by over about 1.8 Å. Each energy is taken against that layer alone. Whatever the equation names is added to the whole layer. Whether such a layer would form, or last at a process's temperature, isn't tested here.", "the_layer_alone_in_rev-vdW-DF2": {"copies_by_their_bonds": {"Si to 1 Ni and 3 Si": 9, "Si to 1 Si": 9}, "contacts_of_bonding_length_between_copies": {"Si–Si": 27}}, "known_errors": ["Against 9 binding energies of H, O and small molecules on Ru, Rh and Ir, derived from measurements, the mean absolute error was 0.33 eV (29% of the mean size) in rev-vdW-DF2, 0.49 (43%) in r²SCAN+rVV10, 0.33 (29%) in optB88-vdW and 0.29 (25%) in RPBE. In rev-vdW-DF2, all of them were too strong. RPBE's error is mostly that of NH₃ and two alkanes, which it binds too weakly or not at all. In rev-vdW-DF2, 7 differences between them of over 0.2 eV (0.61 on average) were 25% off, and 100% had the right sign. So rev-vdW-DF2 missed our pass mark (0.2 eV and 25%, with differences under 50% off and 85% right in sign). Trends between faces are barely tested. No measured case had a halogen, a precursor or a large ligand, or was on Mo or a compound.", "That check is of clean faces. Among spectators only two values were checked, water's binding among O on Ru and CO's barrier to burning among O on Rh (with 0.44 of a layer, against the measured 0.5), and the mean absolute error was 0.18 eV (20% of the mean size) in rev-vdW-DF2, 0.33 (37%) in r²SCAN+rVV10, 0.18 (21%) in optB88-vdW and 0.27 (30%) in RPBE. These are too few for a pass.", "A lower arrangement may exist. A fragment that is no step's reactant has seldom had such a start.", "Of 161 random states and tops on covered faces, a search twice as long from another seed found one lower by over 0.1 eV for 29 (18%), by 1.12 eV at most, and only a higher one for 25. It found one for 1 of the 2 that had none.", "In 14 random cases with no spin in the narrower cells, VASP's r²SCAN+rVV10 gave the saddles' heights over their two ends within 0.008 eV of this program's on average (1.0% of their mean size), and 0.04 eV at worst."], "search": "The learned potential PET-MAD relaxed 40 starts, and then 16 changes to the lowest. Another learned potential relaxed the lowest again, with more starts. DFT relaxed 5 of the proposed structures.", "reaction": "SiH4(g) + HI(g) → SiI* + 2.5 H2(g)", "its_energy_eV": {"covered": {"rev-vdW-DF2": -0.64, "r²SCAN+rVV10": -0.41, "optB88-vdW": -0.83, "RPBE": -0.17, "range": "0.66 eV, 129% of their mean size (0.42 eV without RPBE)", "signs": "agree"}, "clean": {"rev-vdW-DF2": -1.11, "r²SCAN+rVV10": -1.04, "optB88-vdW": -1.08, "RPBE": -0.55}}, "rise_from_the_clean_face_eV": {"rev-vdW-DF2": 0.47, "r²SCAN+rVV10": 0.63, "optB88-vdW": 0.25, "RPBE": 0.39, "range": "0.38 eV, 87% of their mean size (0.38 eV without RPBE)", "signs": "agree"}, "in_rev-vdW-DF2": {"bonded": "Si to 4 Si", "bonded_on_the_clean_face": "Si to 1 Ni and 2 Si; I to 1 Si", "bonds_to_the_slab_Å": {"Si1–Si(l)": [2.41, 2.46, 2.46, 2.81]}, "own_bonds_Å": {"Si1–I2": 2.49}, "bader_charge_e": 0.0, "bader_charges_e": {"Si1": 0.44, "I2": -0.44}, "work_function_eV": {"the_layer_alone": 4.77, "with_it": 4.69}, "wavenumbers_cm-1": "22 23 90 234 256 395", "structure_Å": "Si1 0.00 0.00 4.26; I2 -0.42 -0.25 6.70; Si(l) -1.46 -0.83 2.54; Si(l) 0.56 0.33 1.53; Si(l) 0.14 2.13 3.04; Si(l) 1.91 -0.93 3.03"}, "doubts": ["Some of these results are doubtful; see the notes after them."], "notes_on_the_results": {"doubts": ["SiI* moves distant atoms of the slab or the layer by up to 0.74 Å, so its energy may include a change of the face itself."]}, "run_times": ["a search for a fragment's layers with the learned potential PET-MAD (129 atoms): 3,088 s on 16 vCPUs (AMD EPYC).", "anneals by molecular dynamics, and relaxations with a learned potential, and not DFT (126 atoms): 99 s on one shared H100.", "relaxations with a learned potential, and not DFT, 2 runs (126 to 128 atoms): 1 to 7 s each on one shared H100.", "rev-vdW-DF2 relaxation of a slab in our DFT code, 7 runs (126 to 128 atoms): 87 to 326 s each on 16 vCPUs (AMD EPYC, Intel Xeon).", "rev-vdW-DF2 single point on a slab in our DFT code, with a search for lower electronic states, 5 runs (126 to 128 atoms): 62 to 573 s each on 16 vCPUs (AMD EPYC, Intel Xeon).", "a search for a fragment's poses with the learned potential PET-MAD (128 atoms): 249 s on 16 vCPUs (AMD EPYC).", "r²SCAN+rVV10 single point on a slab in our DFT code, with a search for lower electronic states, 2 runs (126 to 128 atoms): 221 to 443 s each on 16 vCPUs (AMD EPYC, Intel Xeon).", "optB88-vdW single point on a slab in our DFT code, with a search for lower electronic states, 2 runs (126 to 128 atoms): 63 to 143 s each on 16 vCPUs (AMD EPYC, Intel Xeon).", "RPBE single point on a slab in our DFT code, with a search for lower electronic states, 2 runs (126 to 128 atoms): 53 to 67 s each on 16 vCPUs (AMD EPYC).", "rev-vdW-DF2 force constants of an adsorbate by finite differences in our DFT code (128 atoms): 206 s on 16 vCPUs (AMD EPYC)."]}